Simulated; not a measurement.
{"formula": "CaSiO3", "space_group": "C2/c", "property": "elastic stiffness", "method": {"name": "r²SCAN, from the stresses under strains of about 1% with the atoms relaxed, at 0 K", "program": "dft", "known_error": "In our tests of r²SCAN on semiconductors and insulators without moments, the bulk modulus was typically 6% from the measured one (167 crystals), and the shear modulus 4%, mostly too high (57)."}, "notes": ["The constants are the independent ones, in Voigt's notation, with x along a and y in the plane of a and b.", "The first three moduli are a polycrystal's, as Hill's means of Reuss's and Voigt's bounds, and they give the sound speeds and the Debye temperature. The hydrostatic bulk modulus is a single crystal's, in the limit of zero pressure. The minimum conductivity is Cahill's estimate of what vibrations alone would carry in the same solid fully disordered, at high temperature, and isn't the crystal's.", "An elastically stable crystal can still have unstable vibrations.", "The remaining notes are on the crystal's structure and ground state.", "A real form can lie above another if it is made at high pressure or temperature. DFT can also misrank two forms, as r²SCAN puts rutile above anatase, and hcp Co above bcc.", "The gap in r²SCAN is typically 20 to 30% too narrow, by our tests."], "caution": "The crystal's structure or ground state is in some doubt; see the notes after the results.", "structure": {"cell": {"a": 6.826, "b": 11.846, "c": 19.59, "beta": 90.65}, "sites": [["Ca", "4a", 0, 0, 0], ["Ca", "4e", 0, 0.0045, 0.25], ["Ca", "4e", 0, 0.3288, 0.25], ["Ca", "4e", 0, 0.6578, 0.25], ["Ca", "8f", 0.0111, 0.3355, 0.5004], ["Si", "8f", 0.0933, 0.1703, 0.6279], ["Si", "8f", 0.2016, 0.2027, 0.1222], ["Si", "8f", 0.2066, 0.4615, 0.1249], ["O", "8f", 0.0517, 0.0574, 0.8739], ["O", "8f", 0.0561, 0.2815, 0.8748], ["O", "8f", 0.1096, 0.3327, 0.1237], ["O", "8f", 0.1452, 0.1491, 0.1936], ["O", "8f", 0.1523, 0.1546, 0.0479], ["O", "8f", 0.1547, 0.4876, 0.6974], ["O", "8f", 0.1581, 0.4849, 0.5524], ["O", "8f", 0.1911, 0.1721, 0.7022], ["O", "8f", 0.2009, 0.1703, 0.5565]], "relaxed_in": "r²SCAN", "starting_structure": "a measured one from the Crystallography Open Database"}, "values": {"bulk_modulus_GPa": 89.1, "shear_modulus_GPa": 51.2, "young_modulus_GPa": 129, "poisson_ratio": 0.26, "elastically_stable": true, "elastic_constants_GPa": {"C11": 137, "C12": 44.7, "C13": 71.1, "C22": 135, "C23": 72.6, "C33": 170, "C44": 69.0, "C55": 70.8, "C66": 42.1, "C15": 4.3, "C25": 3.2, "C35": -4.6, "C46": 0.4}, "density_g_per_cm3": 2.92, "hydrostatic_bulk_modulus_GPa": 87.3, "bulk_modulus_bounds_GPa": [87.3, 90.9], "shear_modulus_bounds_GPa": [49.2, 53.3], "universal_anisotropy_index": 0.45, "bulk_over_shear_modulus": 1.74, "young_moduli_along_x_y_z_GPa": [105, 102, 112], "linear_compressibilities_along_x_y_z_per_TPa": [4.8, 4.88, 1.78], "longitudinal_sound_speed_km_per_s": 7.34, "transverse_sound_speed_km_per_s": 4.19, "mean_sound_speed_km_per_s": 4.65, "debye_temperature_K": 586, "minimum_lattice_thermal_conductivity_W_per_m_K": 1.6}, "measured": ["Measured on CaSiO3 (wollastonite, P-1): Debye temperature 594 K (from elastic constants).", "Measured on CaSiO3 (perovskite, Pm-3m): bulk modulus 232 GPa (X-ray diffraction compression).", "Measured on CaSiO3 (perovskite, Pm-3m): bulk modulus 246 GPa (third-order Birch-Murnaghan fit, X-ray diffraction compression).", "Measured on CaSiO3 (perovskite, Pm-3m): bulk modulus 236 GPa (X-ray diffraction compression).", "Measured on CaSiO3 (pseudowollastonite (α)): density 2.905 g/cm³ (298 K).", "Measured on CaSiO3 (pseudowollastonite (triclinic), P-1): density 2.899 g/cm³ (298 K).", "Measured on CaSiO3 (wollastonite, triclinic, P-1): density 2.91 g/cm³ (approximate, natural mineral).", "Measured on CaSiO3 (wollastonite, P-1): longitudinal speed of sound 7.48 km/s.", "Measured on CaSiO3 (wollastonite, P-1): transverse speed of sound 4.26 km/s."], "ground_state": {"method": "r²SCAN", "program": "dft", "energy_above_hull_meV_per_atom": 17, "magnetic_order": "none"}, "notes_on_the_results": {"notes": ["The remaining notes are on the crystal's structure and ground state.", "The crystal lies 17 meV per atom above another structure of this formula, a measured one (COD 9005777) in space group P-1."]}, "run_times": {"this_property": ["r²SCAN relaxation in a fixed cell for the elastic constants, 5 runs (60 atoms, 24 k-points): from 71 s (1 step) to 2.9 min (4 steps) on 4 vCPUs, summing to 8.6 min.", "r²SCAN relaxation in a fixed cell for the elastic constants, 2 runs (60 atoms, 24 k-points, 5 steps): 5 s each on one H100 GPU.", "r²SCAN relaxation in a fixed cell for the elastic constants, 2 runs (60 atoms, 24 k-points, 6 steps): 42 to 59 s each on 16 vCPUs (Intel Xeon).", "Together these used 61 vCPU-minutes and 10 s of an H100."]}}